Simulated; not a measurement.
{"formula": "ZnAl2S4", "space_group": "I-42m", "property": "electronic permittivity and Born charges", "method": {"name": "HSE06 perturbation theory, with the ions held, on the structure from r²SCAN", "program": "dft", "known_error": "In our tests of HSE06 on 19 crystals without moments, the electronic permittivity was typically 2% from the measured one, and at worst 35% too low."}, "notes": ["The indices and the reflectance, at normal incidence, hold well below the gap and above the vibrations, and the polarisability is by Clausius and Mossotti's relation. A single permittivity is a mean over directions, and the single index and the reflectance follow from the mean electronic permittivity. The principal indices are listed lowest first, and the birefringence is their spread.", "Tensors have x along a and y in the plane of a and b, and a Born tensor is that of the atom at its site's listed position, with a row for each direction of the field.", "The structure's stability wasn't tested in HSE06.", "The remaining notes are on the crystal's structure and ground state.", "The gap in r²SCAN is typically 20 to 30% too narrow, by our tests."], "caution": "Some of these results are doubtful; see the notes after them.", "structure": {"cell": {"a": 5.182, "c": 10.794}, "sites": [["Zn", "2a", 0, 0, 0], ["Al", "4d", 0, 0.5, 0.25], ["S", "8i", 0.2416, 0.2416, 0.374]], "relaxed_in": "r²SCAN", "starting_structure": "a calculated one from the Alexandria database"}, "values": {"electronic_permittivity": 4.64, "refractive_index": 2.15, "principal_refractive_indices": [2.152, 2.152, 2.159], "birefringence": 0.006, "reflectance_below_the_gap": 0.134, "electronic_polarisability_Å3_per_formula_unit": 19.0, "electronic_permittivity_tensor": [[4.63, 0, 0], [0, 4.63, 0], [0, 0, 4.66]], "born_charges_e": [{"site": "Zn", "mean": 2.0, "tensor": [[1.75, 0, 0], [0, 1.75, 0], [0, 0, 2.49]]}, {"site": "Al", "mean": 2.54, "tensor": [[2.74, -0.36, 0], [0.36, 2.74, 0], [0, 0, 2.14]]}, {"site": "S", "mean": -1.77, "tensor": [[-1.81, 0.47, -0.35], [0.47, -1.81, -0.35], [-0.23, -0.23, -1.69]]}]}, "ground_state": {"method": "r²SCAN", "program": "dft", "energy_above_hull_meV_per_atom": 15, "magnetic_order": "none"}, "notes_on_the_results": {"notes": ["Those differ slightly, which adds to the error of any difference between the runs, and can by itself fail a check.", "The field's first k-mesh was too coarse, so HSE06's response is from a finer one.", "The remaining notes are on the crystal's structure and ground state.", "The crystal lies 15 meV per atom above another structure of this formula, a measured one (COD 2310489) in space group Fd-3m."]}, "run_times": {"this_property": ["HSE06 single point (7 atoms, 16 k-points): 8 s on 16 vCPUs (Intel Xeon).", "HSE06 DFPT permittivity and Born charges with their ground state (7 atoms, 16 k-points): 70 s on 16 vCPUs (Intel Xeon).", "HSE06 DFPT permittivity and Born charges with their ground state (7 atoms, 75 k-points, further k-points of its own for the field's response): 44 s on 16 vCPUs (Intel Xeon).", "Together these used 33 vCPU-minutes."]}}